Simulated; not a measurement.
{"formula": "BP", "crystal": "BP", "space_group": "F-43m", "property": "how much a point defect lowers the lattice thermal conductivity", "of": {"defect": "Si between the atoms", "charge": 2, "unpaired_electrons": 0, "masses_amu": {"Si": 28.1}, "1e20_per_cm3_as_percent_of_the_atoms": 0.12}, "series": ["Defects between the atoms in BP, at a charge of +2, as scatterers of heat", "Si between the atoms in BP, at each charge, as a scatterer of heat", "Si between the atoms in different crystals, at a charge of +2, as a scatterer of heat"], "method": {"programs": "VASP 6.6.1 for the forces, phono3py 4.13 for three-phonon scattering and the Boltzmann equation, FourPhonon 1.3 for four-phonon scattering, and our own scripts for the sum over the three lowest branches, isotope scattering (by Tamura's formula), relaxations, force constants and T-matrix", "steps": ["The defect's spin and starting structure were taken from a separate search of ours in VASP, among several structures. ", "It was relaxed in r²SCAN in supercells of 64 and 216 sites, and from r²SCAN's structure in HSE06 and in PBEsol in 64, each at that method's own lattice constants, in a uniform background charge. Since one k-point can distort a defect in the small supercell, r²SCAN relaxed it there with 4 symmetric ones, and the force that one alone then leaves was taken out of the other two methods' relaxations. Its distances and stretching constants are given for the large supercell in r²SCAN, and for the small one in the other two.", "In each of those, force constants were calculated for the guest and its first neighbours, and for any far-moved or spin-bearing atoms and their neighbours, by moves of ±0.02 Å, with symmetry used for equivalent atoms. HSE06 and PBEsol take the change from the small supercell to the large one from r²SCAN. Further out, to about 9 Å, the change in the force constants comes from the defect's strain and the pure crystal's third-order constants.", "Each phonon's rate of scattering is the T-matrix's, which holds to all orders for one defect in an endless crystal (after Mingo and others, 2010). It's averaged over the defect's orientations, multiplied by the concentration, and added to the phonon's other rates. A rate that is given for a frequency is a weighted mean over the phonons within about 12% of it, each scaled to it as the fourth power (or within about 20% and as the square, for the pure crystal's). So near a sharp resonance it can be far from the rate at that very frequency. Mass and bonds interfere, so their separate parts don't add up to the whole. A resonance here is a frequency at which one scattering channel's phase shift rises through an odd multiple of π/2, where that channel scatters as strongly as it can. It may be sharp or very broad, and is counted only if the shift goes on by at least 0.1π before it falls back. The shifts are found with the crystal's spectrum smoothed over about 0.2% of its highest frequency, so a resonance that needs a sharper feature of that spectrum, such as a flat band's edge, isn't counted. In 200 tests on coarser grids of frequencies and wavevectors, 96% gave the same result within 3%. In the others the lowest resonance moved by up to 60%, or was found on only one grid.", "The pure crystal was relaxed in each method, at 0 K and with no thermal expansion. HSE06's was relaxed in r²SCAN with the hybrid's change in the forces and stress added, as found in a supercell of 64 atoms.", "Its harmonic force constants come from moving each atom by ±0.02 Å, in r²SCAN in a supercell of 216 atoms. HSE06's and PBEsol's are those, plus the method's own difference from r²SCAN in 64 atoms. Each supercell has one k-point, away from Γ, and a cutoff of 420 eV. The dipoles' long-range part has VASP's Born charges in PBEsol, and the electronic permittivity in r²SCAN from our DFT code.", "Its third- and fourth-order constants were fitted to the forces in small, randomly shaken supercells, in r²SCAN and in PBEsol. HSE06 has no fit of its own. It takes r²SCAN's, with the third order multiplied by 1.04, the ratio of the two methods' cubic forces in one shaken supercell.", "The conductivity is the lattice's alone, with three-phonon, four-phonon and natural isotope scattering, and is a mean over directions unless one is named. Relaxation times were summed over a mesh of 29,791 wavevectors, except in the three lowest branches, which our own script summed over 6,000 distinct ones that crowd towards Γ. There the three- and four-phonon rates are interpolated, with the three-phonon ones near Γ calculated on meshes two and four times as fine. For longer waves than were calculated, both are taken to fall as the square of the frequency. What the full solution of the Boltzmann equation adds to the relaxation times' result was taken from a mesh of 9,261 wavevectors, and the tunnelling between branches was added."], "known_error": "This method missed our pass mark against measurements at 300 K. For 11 impurities that give few free carriers, r²SCAN's added thermal resistivity is typically off by a factor of 1.6, either way, where the mark was 1.5. The worst three are off by 2.5 to 3, and the conductivity itself typically by 22%. Of 21 pairs of their samples that differ clearly, 15 are in the right order. A twelfth impurity gave no result. No interstitial is in that check. It's much worse for dopants that give free carriers. For five in Si, 3C-SiC and GaN, the measured added resistivity is typically four times r²SCAN's, and can be far more, probably because the carriers' own scattering is left out. So these values aren't those of a crystal with that many free carriers. The change in the force constants is cut off beyond the nearest atoms, in every method alike. Against r²SCAN's own forces for a frozen sound wave, on ten dopants, that put the bonds' part of the scattering off by about 10% in the middle of the acoustic band, and by a typical factor of 1.5 (2.7 at worst) at the lowest frequencies tested, either way. Against published calculations of 12 defects, r²SCAN's added resistivity is within 40% for nine. For three shallow dopants it's about two to four times smaller than theirs, which we haven't explained."}, "structure": {"host": {"sites_in_r²SCAN": [["B", "4a", 0.0, 0.0, 0.0], ["P", "4c", 0.25, 0.25, 0.25]], "starting_structure": "a measured one from the Crystallography Open Database"}, "the_guest's_place_in_r²SCAN_as_fractions_of_the_cell": [0.25, 0.25, 0.75], "nearby_atoms_in_r²SCAN_in_Å_from_the_guest_with_x_along_a_and_y_in_the_plane_of_a_and_b": [["Si", 0.0, 0.0, 0.0], ["B", -1.17, -1.17, 1.17], ["B", 1.17, 1.17, 1.17], ["B", -1.17, 1.17, -1.17], ["B", 1.17, -1.17, -1.17], ["P", 0.0, 0.0, 2.41], ["P", -2.41, 0.0, 0.0], ["P", -0.01, 2.41, 0.01], ["P", 0.0, -2.41, 0.0], ["P", 2.41, -0.01, 0.01], ["P", -0.01, -0.01, -2.41]]}, "notes": {"on all the methods": ["These values are for this defect alone, spread at random, with no clusters or precipitates. The higher concentrations may be far more than the crystal can dissolve.", "A charged defect comes with free carriers or with other defects that balance its charge, and their own scattering is left out, as is any heat that carriers conduct. For a shallow dopant, the free carriers can scatter more than the dopant does.", "Spin–orbit coupling is left out.", "In r²SCAN, the added resistivity at 1e20 per cm³ changes by 0.17% without the finest mesh of wavevectors, by relaxation times.", "In the small supercell, one k-point leaves a force of up to 0.27 eV/Å in r²SCAN on the structure that was relaxed with several. So the defect feels its periodic images strongly there, and the other methods' differences from r²SCAN are less sure.", "The pure crystal's own force constants and scattering rates were calculated once beforehand, in 77 core-hours, which the runs below leave out.", "VASP prints its BRMIX warning once in a charged cell's first, rough run, since that starts from neutral atoms' density. That one is harmless."], "on HSE06": ["Force constants that should be equal differ from their mean by up to 0.75 eV/Å², or 3.3% of a host atom's stiffness, so they are rough."], "on PBEsol": ["Force constants that should be equal differ from their mean by up to 0.71 eV/Å², or 3.4% of a host atom's stiffness, so they are rough."]}, "run_times": ["r²SCAN relaxation in VASP (65 atoms): 221 s on 32 vCPUs (Intel Xeon).", "r²SCAN relaxation in VASP, 2 runs (65 to 217 atoms): 27 to 751 s each on 16 vCPUs (AMD EPYC, Intel Xeon).", "r²SCAN force constants in VASP, 5 runs (65 to 217 atoms): 330 to 1,321 s each on 16 vCPUs (AMD EPYC, Intel Xeon).", "the change in the force constants, and the supercell's stability, 7 runs: 1 to 2 s each on 4 vCPUs (AMD EPYC, Intel Xeon).", "the T-matrix, and the Boltzmann equation in phono3py, 3 runs: 275 to 392 s each on 16 vCPUs (AMD EPYC, Intel Xeon).", "the scattering's phase shifts, for any resonances, 3 runs: 65 to 76 s each on 16 vCPUs (AMD EPYC, Intel Xeon).", "HSE06 relaxation in VASP (65 atoms): 219 s on 16 vCPUs (AMD EPYC).", "HSE06 force constants in VASP, 3 runs (65 atoms): 319 to 2,407 s each on 16 vCPUs (AMD EPYC, Intel Xeon).", "PBEsol relaxation in VASP (65 atoms): 58 s on 16 vCPUs (AMD EPYC).", "PBEsol force constants in VASP, 2 runs (65 atoms): 188 to 504 s each on 16 vCPUs (Intel Xeon)."]}